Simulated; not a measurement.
{"series": "F, at the dangling bond that H111 leaves in a stack of SiO₂ on Si(001) (model 3), and in stacks of the same bonding, by the channel's share of Ge", "what_changes": "the channel's share of Ge", "about": "These values are gathered from the members' own records, and the series may have further members that aren't given here. A pair of members is compared in the methods that have both. The methods disagree on it if two put it in opposite orders, each by more than any stated margin, and it's otherwise too close to tell if one is within that margin. Signs are counted likewise. A percentage is null where the mean size is within the margin. Agreement between methods doesn't show that they're right.", "quantities": [{"quantity": "the binding energy against the free atoms or radicals, in eV, with the Fermi level at mid-gap in the material that each member names", "methods_and_checks": [{"for": ["0%: a dangling bond on Si, backed by two Si and one O, with Si"], "about": "Plane-wave PAW DFT, with waves that fade out about a cutoff of 510 eV and end at 561, the one k-point (¼, ¼, ¼) and 0.01 eV of Gaussian smearing. The meta-GGA r²SCAN and the screened hybrid HSE06 each relaxed all the atoms, at a fixed lattice. The learned potential PET-MAD proposed the forms. Each defect is in its lowest held charge, and a group such as OH is whole unless a note says otherwise. A layer's band edges are calculated apart, in the same functional on a k-mesh, and lined up by the potential at its inner atoms. They are the bulk material's, and lack a thin layer's confinement, though a monolayer's are those of the lone sheet. A crystal's have r²SCAN's shift from spin–orbit coupling, which nothing else has, and a glass's lie in the tails of its bands. Against 10 measured activation energies of H₂'s reaction with dangling bonds and of the H's loss, with zero-point terms, HSE06 was 0.35 eV off on average (16% of their size). That missed our marks, but beat predicting no change between like cases. The others' mean misses were: HISS 0.36 eV (17%), r²SCAN 0.39 eV (18%). At the Si and Ge of a channel, its barriers counted from H₂ in the gas were on average 0.33 eV too low (21%), and its energies to free an H atom 0.48 eV too high (18%). Some of the measured barriers count from H₂ dissolved in the oxide, which could move that first error by 0.1 eV (6%) either way. Those are all in Si, SiGe, SiC or SiO₂, and no other material's, passivant's or step's energy was checked. r²SCAN's anharmonic X–H stretches were on average 2.6% from 12 measured ones, some of them on free surfaces. That failed our check, as it did no better between like cases than predicting no change. Against 10 measured levels of dangling bonds at Si and SiC under SiO₂, HSE06 was 0.58 eV off on average (28% of the gap). That failed our check, as it did no better between like cases than predicting no change. On Si its +1/0 levels were on average 0.31 eV too low (28%), and its 0/−1 levels 0.13 eV too high (12%). On SiC those of a C adatom over a second-layer C, which may not be the measured centre, were 2.01 eV too high (62%). Against 46 measured levels of main-group defects in bulk crystals, placed in the middle of such stacks' channels, HSE06 gave a value for 43, and was 0.13 eV off on average (7% of the gap). That missed our marks, but beat predicting no change between like cases. Against 24 measured levels of transition metals placed likewise, HSE06 was 0.18 eV off on average (13% of the gap). That passed our check. Against 9 measured levels in insulators, which are less surely assigned, HSE06 gave a value for 7, and was 0.54 eV off on average (8% of the insulator's calculated gap), mostly too low. That missed our marks, but beat predicting no change between like cases. Against 36 measured valence offsets at insulators, HSE06 was 0.73 eV off on average (36% of their size), mostly too low. That missed our marks, but beat predicting no change between like cases. HSE06's isotropic hyperfine couplings were a median of 22% from 9 measured ones. That missed our marks, but beat predicting no change between like cases. For SiO₂ on Si(001) (model 3), the HSE06 barrier for holes from Si into amorphous SiO₂, as a mean over its interfaces, is 0.69 eV (15%) under the median of 4 laboratories' measurements. For SiO₂ on Si(001) (model 3), the HSE06 barrier for electrons from the valence edge of Si into amorphous SiO₂, as a mean over its interfaces, is 0.55 eV (13%) under the median of 2 laboratories' measurements. On SiO₂ on Si(001) (model 3): The disorder of so small a cell leaves a built-in field of about 0.5 V/nm in the film, in HSE06, which shifts its levels with depth."}, {"for": ["25%: a dangling bond on Si, backed by two Si and one O, with Si₀.₇₅Ge₀.₂₅"], "about": "Plane-wave PAW DFT, with waves that fade out about a cutoff of 510 eV and end at 561, the one k-point (¼, ¼, ¼) and 0.01 eV of Gaussian smearing. The meta-GGA r²SCAN and the screened hybrid HSE06 each relaxed all the atoms, at a fixed lattice. The learned potential PET-MAD proposed the forms. Each defect is in its lowest held charge, and a group such as OH is whole unless a note says otherwise. A layer's band edges are calculated apart, in the same functional on a k-mesh, and lined up by the potential at its inner atoms. They are the bulk material's, and lack a thin layer's confinement, though a monolayer's are those of the lone sheet. A crystal's have r²SCAN's shift from spin–orbit coupling, which nothing else has, and a glass's lie in the tails of its bands. Against 10 measured activation energies of H₂'s reaction with dangling bonds and of the H's loss, with zero-point terms, HSE06 was 0.35 eV off on average (16% of their size). That missed our marks, but beat predicting no change between like cases. The others' mean misses were: HISS 0.36 eV (17%), r²SCAN 0.39 eV (18%). At the Si and Ge of a channel, its barriers counted from H₂ in the gas were on average 0.33 eV too low (21%), and its energies to free an H atom 0.48 eV too high (18%). Some of the measured barriers count from H₂ dissolved in the oxide, which could move that first error by 0.1 eV (6%) either way. Those are all in Si, SiGe, SiC or SiO₂, and no other material's, passivant's or step's energy was checked. r²SCAN's anharmonic X–H stretches were on average 2.6% from 12 measured ones, some of them on free surfaces. That failed our check, as it did no better between like cases than predicting no change. Against 10 measured levels of dangling bonds at Si and SiC under SiO₂, HSE06 was 0.58 eV off on average (28% of the gap). That failed our check, as it did no better between like cases than predicting no change. On Si its +1/0 levels were on average 0.31 eV too low (28%), and its 0/−1 levels 0.13 eV too high (12%). On SiC those of a C adatom over a second-layer C, which may not be the measured centre, were 2.01 eV too high (62%). Against 46 measured levels of main-group defects in bulk crystals, placed in the middle of such stacks' channels, HSE06 gave a value for 43, and was 0.13 eV off on average (7% of the gap). That missed our marks, but beat predicting no change between like cases. Against 24 measured levels of transition metals placed likewise, HSE06 was 0.18 eV off on average (13% of the gap). That passed our check. Against 9 measured levels in insulators, which are less surely assigned, HSE06 gave a value for 7, and was 0.54 eV off on average (8% of the insulator's calculated gap), mostly too low. That missed our marks, but beat predicting no change between like cases. Against 36 measured valence offsets at insulators, HSE06 was 0.73 eV off on average (36% of their size), mostly too low. That missed our marks, but beat predicting no change between like cases. HSE06's isotropic hyperfine couplings were a median of 22% from 9 measured ones. That missed our marks, but beat predicting no change between like cases. On SiO₂ on strained Si₀.₇₅Ge₀.₂₅(001): The disorder of so small a cell leaves a built-in field of about 0.5 V/nm in the film, in HSE06, which shifts its levels with depth. The alloy's order has two planes of pure Si and two of half Ge in turn, which a trend with depth will follow. The three planes beside interface 2 have no Ge."}, {"for": ["50%: a dangling bond on Si, backed by one Ge, one O and one Si, with Si₀.₅Ge₀.₅"], "about": "Plane-wave PAW DFT, with waves that fade out about a cutoff of 510 eV and end at 561, the one k-point (¼, ¼, ¼) and 0.01 eV of Gaussian smearing. The meta-GGA r²SCAN and the screened hybrid HSE06 each relaxed all the atoms, at a fixed lattice. The learned potential PET-MAD proposed the forms. Each defect is in its lowest held charge, and a group such as OH is whole unless a note says otherwise. A layer's band edges are calculated apart, in the same functional on a k-mesh, and lined up by the potential at its inner atoms. They are the bulk material's, and lack a thin layer's confinement, though a monolayer's are those of the lone sheet. A crystal's have r²SCAN's shift from spin–orbit coupling, which nothing else has, and a glass's lie in the tails of its bands. Against 10 measured activation energies of H₂'s reaction with dangling bonds and of the H's loss, with zero-point terms, HSE06 was 0.35 eV off on average (16% of their size). That missed our marks, but beat predicting no change between like cases. The others' mean misses were: HISS 0.36 eV (17%), r²SCAN 0.39 eV (18%). At the Si and Ge of a channel, its barriers counted from H₂ in the gas were on average 0.33 eV too low (21%), and its energies to free an H atom 0.48 eV too high (18%). Some of the measured barriers count from H₂ dissolved in the oxide, which could move that first error by 0.1 eV (6%) either way. Those are all in Si, SiGe, SiC or SiO₂, and no other material's, passivant's or step's energy was checked. r²SCAN's anharmonic X–H stretches were on average 2.6% from 12 measured ones, some of them on free surfaces. That failed our check, as it did no better between like cases than predicting no change. Against 10 measured levels of dangling bonds at Si and SiC under SiO₂, HSE06 was 0.58 eV off on average (28% of the gap). That failed our check, as it did no better between like cases than predicting no change. On Si its +1/0 levels were on average 0.31 eV too low (28%), and its 0/−1 levels 0.13 eV too high (12%). On SiC those of a C adatom over a second-layer C, which may not be the measured centre, were 2.01 eV too high (62%). Against 46 measured levels of main-group defects in bulk crystals, placed in the middle of such stacks' channels, HSE06 gave a value for 43, and was 0.13 eV off on average (7% of the gap). That missed our marks, but beat predicting no change between like cases. Against 24 measured levels of transition metals placed likewise, HSE06 was 0.18 eV off on average (13% of the gap). That passed our check. Against 9 measured levels in insulators, which are less surely assigned, HSE06 gave a value for 7, and was 0.54 eV off on average (8% of the insulator's calculated gap), mostly too low. That missed our marks, but beat predicting no change between like cases. Against 36 measured valence offsets at insulators, HSE06 was 0.73 eV off on average (36% of their size), mostly too low. That missed our marks, but beat predicting no change between like cases. HSE06's isotropic hyperfine couplings were a median of 22% from 9 measured ones. That missed our marks, but beat predicting no change between like cases. For SiO₂ on strained Si₀.₅Ge₀.₅(001), the HSE06 barrier for electrons from Si₀.₅Ge₀.₅ into amorphous SiO₂, as a mean over its interfaces, is 0.70 eV (23%) under one laboratory's measurement. On SiO₂ on strained Si₀.₅Ge₀.₅(001): The disorder of so small a cell leaves a built-in field of about 0.5 V/nm in the film, in HSE06, which shifts its levels with depth."}], "members": [{"member": "0%: a dangling bond on Si, backed by two Si and one O, with Si", "note": "The stack was built round an H atom at this site, so a larger passivant may have less room than one that was there as the insulator grew.", "HSE06": 5.63, "HISS": 5.74, "r²SCAN": 5.84}, {"member": "25%: a dangling bond on Si, backed by two Si and one O, with Si₀.₇₅Ge₀.₂₅", "note": "The stack was built round an H atom at this site, so a larger passivant may have less room than one that was there as the insulator grew.", "HSE06": 5.63, "HISS": 5.74, "r²SCAN": 5.83}, {"member": "50%: a dangling bond on Si, backed by one Ge, one O and one Si, with Si₀.₅Ge₀.₅", "note": "The stack was built round an H atom at this site, so a larger passivant may have less room than one that was there as the insulator grew.", "HSE06": 5.6, "HISS": 5.71, "r²SCAN": 5.8}], "agreement": {"margin": 0.05, "all methods": {"on_each_member's_sign": {"agree": 3, "disagree": 0}, "on_each_pair's_order": {"agree": 0, "disagree": 0, "too_close_to_tell": 3}}, "HISS against HSE06": {"on_each_member's_sign": {"agree": 3, "disagree": 0}, "on_each_pair's_order": {"agree": 0, "disagree": 0, "too_close_to_tell": 3}, "mean_difference": 0.11, "mean_absolute_difference_as_percent_of_the_mean_size": 2.0, "mean_absolute_difference_in_changes_between_members_as_percent_of_their_mean_size": null}, "r²SCAN against HSE06": {"on_each_member's_sign": {"agree": 3, "disagree": 0}, "on_each_pair's_order": {"agree": 0, "disagree": 0, "too_close_to_tell": 3}, "mean_difference": 0.203, "mean_absolute_difference_as_percent_of_the_mean_size": 3.6, "mean_absolute_difference_in_changes_between_members_as_percent_of_their_mean_size": null}}}, {"quantity": "the energy that passivation takes up, in eV, with atoms exchanged with their elements and the Fermi level at mid-gap in the material that each member names", "methods_and_checks": [{"for": ["0%: a dangling bond on Si, backed by two Si and one O, with Si"], "about": "Plane-wave PAW DFT, with waves that fade out about a cutoff of 510 eV and end at 561, the one k-point (¼, ¼, ¼) and 0.01 eV of Gaussian smearing. The meta-GGA r²SCAN and the screened hybrid HSE06 each relaxed all the atoms, at a fixed lattice. The learned potential PET-MAD proposed the forms. Each defect is in its lowest held charge, and a group such as OH is whole unless a note says otherwise. A layer's band edges are calculated apart, in the same functional on a k-mesh, and lined up by the potential at its inner atoms. They are the bulk material's, and lack a thin layer's confinement, though a monolayer's are those of the lone sheet. A crystal's have r²SCAN's shift from spin–orbit coupling, which nothing else has, and a glass's lie in the tails of its bands. Against 10 measured activation energies of H₂'s reaction with dangling bonds and of the H's loss, with zero-point terms, HSE06 was 0.35 eV off on average (16% of their size). That missed our marks, but beat predicting no change between like cases. The others' mean misses were: HISS 0.36 eV (17%), r²SCAN 0.39 eV (18%). At the Si and Ge of a channel, its barriers counted from H₂ in the gas were on average 0.33 eV too low (21%), and its energies to free an H atom 0.48 eV too high (18%). Some of the measured barriers count from H₂ dissolved in the oxide, which could move that first error by 0.1 eV (6%) either way. Those are all in Si, SiGe, SiC or SiO₂, and no other material's, passivant's or step's energy was checked. r²SCAN's anharmonic X–H stretches were on average 2.6% from 12 measured ones, some of them on free surfaces. That failed our check, as it did no better between like cases than predicting no change. Against 10 measured levels of dangling bonds at Si and SiC under SiO₂, HSE06 was 0.58 eV off on average (28% of the gap). That failed our check, as it did no better between like cases than predicting no change. On Si its +1/0 levels were on average 0.31 eV too low (28%), and its 0/−1 levels 0.13 eV too high (12%). On SiC those of a C adatom over a second-layer C, which may not be the measured centre, were 2.01 eV too high (62%). Against 46 measured levels of main-group defects in bulk crystals, placed in the middle of such stacks' channels, HSE06 gave a value for 43, and was 0.13 eV off on average (7% of the gap). That missed our marks, but beat predicting no change between like cases. Against 24 measured levels of transition metals placed likewise, HSE06 was 0.18 eV off on average (13% of the gap). That passed our check. Against 9 measured levels in insulators, which are less surely assigned, HSE06 gave a value for 7, and was 0.54 eV off on average (8% of the insulator's calculated gap), mostly too low. That missed our marks, but beat predicting no change between like cases. Against 36 measured valence offsets at insulators, HSE06 was 0.73 eV off on average (36% of their size), mostly too low. That missed our marks, but beat predicting no change between like cases. HSE06's isotropic hyperfine couplings were a median of 22% from 9 measured ones. That missed our marks, but beat predicting no change between like cases. For SiO₂ on Si(001) (model 3), the HSE06 barrier for holes from Si into amorphous SiO₂, as a mean over its interfaces, is 0.69 eV (15%) under the median of 4 laboratories' measurements. For SiO₂ on Si(001) (model 3), the HSE06 barrier for electrons from the valence edge of Si into amorphous SiO₂, as a mean over its interfaces, is 0.55 eV (13%) under the median of 2 laboratories' measurements. On SiO₂ on Si(001) (model 3): The disorder of so small a cell leaves a built-in field of about 0.5 V/nm in the film, in HSE06, which shifts its levels with depth."}, {"for": ["25%: a dangling bond on Si, backed by two Si and one O, with Si₀.₇₅Ge₀.₂₅"], "about": "Plane-wave PAW DFT, with waves that fade out about a cutoff of 510 eV and end at 561, the one k-point (¼, ¼, ¼) and 0.01 eV of Gaussian smearing. The meta-GGA r²SCAN and the screened hybrid HSE06 each relaxed all the atoms, at a fixed lattice. The learned potential PET-MAD proposed the forms. Each defect is in its lowest held charge, and a group such as OH is whole unless a note says otherwise. A layer's band edges are calculated apart, in the same functional on a k-mesh, and lined up by the potential at its inner atoms. They are the bulk material's, and lack a thin layer's confinement, though a monolayer's are those of the lone sheet. A crystal's have r²SCAN's shift from spin–orbit coupling, which nothing else has, and a glass's lie in the tails of its bands. Against 10 measured activation energies of H₂'s reaction with dangling bonds and of the H's loss, with zero-point terms, HSE06 was 0.35 eV off on average (16% of their size). That missed our marks, but beat predicting no change between like cases. The others' mean misses were: HISS 0.36 eV (17%), r²SCAN 0.39 eV (18%). At the Si and Ge of a channel, its barriers counted from H₂ in the gas were on average 0.33 eV too low (21%), and its energies to free an H atom 0.48 eV too high (18%). Some of the measured barriers count from H₂ dissolved in the oxide, which could move that first error by 0.1 eV (6%) either way. Those are all in Si, SiGe, SiC or SiO₂, and no other material's, passivant's or step's energy was checked. r²SCAN's anharmonic X–H stretches were on average 2.6% from 12 measured ones, some of them on free surfaces. That failed our check, as it did no better between like cases than predicting no change. Against 10 measured levels of dangling bonds at Si and SiC under SiO₂, HSE06 was 0.58 eV off on average (28% of the gap). That failed our check, as it did no better between like cases than predicting no change. On Si its +1/0 levels were on average 0.31 eV too low (28%), and its 0/−1 levels 0.13 eV too high (12%). On SiC those of a C adatom over a second-layer C, which may not be the measured centre, were 2.01 eV too high (62%). Against 46 measured levels of main-group defects in bulk crystals, placed in the middle of such stacks' channels, HSE06 gave a value for 43, and was 0.13 eV off on average (7% of the gap). That missed our marks, but beat predicting no change between like cases. Against 24 measured levels of transition metals placed likewise, HSE06 was 0.18 eV off on average (13% of the gap). That passed our check. Against 9 measured levels in insulators, which are less surely assigned, HSE06 gave a value for 7, and was 0.54 eV off on average (8% of the insulator's calculated gap), mostly too low. That missed our marks, but beat predicting no change between like cases. Against 36 measured valence offsets at insulators, HSE06 was 0.73 eV off on average (36% of their size), mostly too low. That missed our marks, but beat predicting no change between like cases. HSE06's isotropic hyperfine couplings were a median of 22% from 9 measured ones. That missed our marks, but beat predicting no change between like cases. On SiO₂ on strained Si₀.₇₅Ge₀.₂₅(001): The disorder of so small a cell leaves a built-in field of about 0.5 V/nm in the film, in HSE06, which shifts its levels with depth. The alloy's order has two planes of pure Si and two of half Ge in turn, which a trend with depth will follow. The three planes beside interface 2 have no Ge."}, {"for": ["50%: a dangling bond on Si, backed by one Ge, one O and one Si, with Si₀.₅Ge₀.₅"], "about": "Plane-wave PAW DFT, with waves that fade out about a cutoff of 510 eV and end at 561, the one k-point (¼, ¼, ¼) and 0.01 eV of Gaussian smearing. The meta-GGA r²SCAN and the screened hybrid HSE06 each relaxed all the atoms, at a fixed lattice. The learned potential PET-MAD proposed the forms. Each defect is in its lowest held charge, and a group such as OH is whole unless a note says otherwise. A layer's band edges are calculated apart, in the same functional on a k-mesh, and lined up by the potential at its inner atoms. They are the bulk material's, and lack a thin layer's confinement, though a monolayer's are those of the lone sheet. A crystal's have r²SCAN's shift from spin–orbit coupling, which nothing else has, and a glass's lie in the tails of its bands. Against 10 measured activation energies of H₂'s reaction with dangling bonds and of the H's loss, with zero-point terms, HSE06 was 0.35 eV off on average (16% of their size). That missed our marks, but beat predicting no change between like cases. The others' mean misses were: HISS 0.36 eV (17%), r²SCAN 0.39 eV (18%). At the Si and Ge of a channel, its barriers counted from H₂ in the gas were on average 0.33 eV too low (21%), and its energies to free an H atom 0.48 eV too high (18%). Some of the measured barriers count from H₂ dissolved in the oxide, which could move that first error by 0.1 eV (6%) either way. Those are all in Si, SiGe, SiC or SiO₂, and no other material's, passivant's or step's energy was checked. r²SCAN's anharmonic X–H stretches were on average 2.6% from 12 measured ones, some of them on free surfaces. That failed our check, as it did no better between like cases than predicting no change. Against 10 measured levels of dangling bonds at Si and SiC under SiO₂, HSE06 was 0.58 eV off on average (28% of the gap). That failed our check, as it did no better between like cases than predicting no change. On Si its +1/0 levels were on average 0.31 eV too low (28%), and its 0/−1 levels 0.13 eV too high (12%). On SiC those of a C adatom over a second-layer C, which may not be the measured centre, were 2.01 eV too high (62%). Against 46 measured levels of main-group defects in bulk crystals, placed in the middle of such stacks' channels, HSE06 gave a value for 43, and was 0.13 eV off on average (7% of the gap). That missed our marks, but beat predicting no change between like cases. Against 24 measured levels of transition metals placed likewise, HSE06 was 0.18 eV off on average (13% of the gap). That passed our check. Against 9 measured levels in insulators, which are less surely assigned, HSE06 gave a value for 7, and was 0.54 eV off on average (8% of the insulator's calculated gap), mostly too low. That missed our marks, but beat predicting no change between like cases. Against 36 measured valence offsets at insulators, HSE06 was 0.73 eV off on average (36% of their size), mostly too low. That missed our marks, but beat predicting no change between like cases. HSE06's isotropic hyperfine couplings were a median of 22% from 9 measured ones. That missed our marks, but beat predicting no change between like cases. For SiO₂ on strained Si₀.₅Ge₀.₅(001), the HSE06 barrier for electrons from Si₀.₅Ge₀.₅ into amorphous SiO₂, as a mean over its interfaces, is 0.70 eV (23%) under one laboratory's measurement. On SiO₂ on strained Si₀.₅Ge₀.₅(001): The disorder of so small a cell leaves a built-in field of about 0.5 V/nm in the film, in HSE06, which shifts its levels with depth."}], "members": [{"member": "0%: a dangling bond on Si, backed by two Si and one O, with Si", "note": "The stack was built round an H atom at this site, so a larger passivant may have less room than one that was there as the insulator grew.", "HSE06": -4.86, "HISS": -5.09, "r²SCAN": -4.99}, {"member": "25%: a dangling bond on Si, backed by two Si and one O, with Si₀.₇₅Ge₀.₂₅", "note": "The stack was built round an H atom at this site, so a larger passivant may have less room than one that was there as the insulator grew.", "HSE06": -4.85, "HISS": -5.09, "r²SCAN": -4.98}, {"member": "50%: a dangling bond on Si, backed by one Ge, one O and one Si, with Si₀.₅Ge₀.₅", "note": "The stack was built round an H atom at this site, so a larger passivant may have less room than one that was there as the insulator grew.", "HSE06": -4.82, "HISS": -5.06, "r²SCAN": -4.95}], "agreement": {"margin": 0.05, "all methods": {"on_each_member's_sign": {"agree": 3, "disagree": 0}, "on_each_pair's_order": {"agree": 0, "disagree": 0, "too_close_to_tell": 3}}, "HISS against HSE06": {"on_each_member's_sign": {"agree": 3, "disagree": 0}, "on_each_pair's_order": {"agree": 0, "disagree": 0, "too_close_to_tell": 3}, "mean_difference": -0.237, "mean_absolute_difference_as_percent_of_the_mean_size": 4.9, "mean_absolute_difference_in_changes_between_members_as_percent_of_their_mean_size": null}, "r²SCAN against HSE06": {"on_each_member's_sign": {"agree": 3, "disagree": 0}, "on_each_pair's_order": {"agree": 0, "disagree": 0, "too_close_to_tell": 3}, "mean_difference": -0.13, "mean_absolute_difference_as_percent_of_the_mean_size": 2.7, "mean_absolute_difference_in_changes_between_members_as_percent_of_their_mean_size": null}}}]}